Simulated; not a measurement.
{"formula": "BaAu2Ga6", "space_group": "P4/mmm", "property": "optical response and colour of a metal", "method": {"name": "r²SCAN", "program": "dft", "known_error": "In our tests on 21 metals, its reflectance near 633 nm missed the measured one by 4 percentage points in the median, but by 19 to 28 in copper, TiN and AuAl₂, and in an earlier test by 38 in VN."}, "notes": ["The spectrum is that of independent particles, without local fields or spin–orbit coupling. The free electrons' damping isn't calculated, but taken as 0.1 eV. The transitions between bands are smeared by 0.1 eV, and their lifetimes, which would smooth peaks and dips, are left out.", "A reflectance is a flat surface's at normal incidence, and the colour is that of its mirror reflection in daylight. They and ε are means over polarisations. The film is free-standing and has that mean ε, and the sunlight is AM1.5G. The sphere is far smaller than the wavelength, and a value for a range is a mean over photon energy.", "r²SCAN puts the filled d bands of Au too high, so any transitions from them begin too low, in a true metal by some tenths of an eV.", "The lowest plasmon is taken as the first energy at which ε₁ rises through zero with an ε₂ under 2, or under 5 if that zero is sharp. The strongest peak of energy loss can lie far higher. Over 8 eV ε₁ often grazes zero, so the plasmon can be many eV wide, and another zero could have counted. Its energy hasn't been tested against measurement."], "structure": {"cell": {"a": 4.822, "c": 8.044}, "sites": [["Ba", "1a", 0, 0, 0], ["Au", "2h", 0.5, 0.5, 0.1718], ["Ga", "1b", 0, 0, 0.5], ["Ga", "1d", 0.5, 0.5, 0.5], ["Ga", "4i", 0, 0.5, 0.3211]], "relaxed_in": "r²SCAN", "starting_structure": "a calculated one from the Alexandria database"}, "values": {"unscreened_plasma_energy_of_free_electrons_eV": 5.98, "least_unscreened_plasma_energy_over_polarisations_eV": 3.82, "polarisation_of_plasmon_and_onset": "across c", "lowest_plasmon_eV": 11.92, "interband_onset_eV": null, "reflectance_percent": {"450 nm": 74, "550 nm": 72, "633 nm": 74, "650 nm": 75}, "permittivity_at_633_nm": {"ε1": -9.7, "ε2": 21}, "interband_ε2": {"0.5 eV": 141, "0.75 eV": 91, "1 eV": 46, "1.25 eV": 34, "1.5 eV": 25, "2 eV": 21, "3 eV": 14, "5 eV": 3.7}, "plasmonic_quality_−ε1/ε2_at_633_nm": 0.47, "colour_CIELAB": {"L*": 88, "a*": 1, "b*": -1, "C*": 2}, "sunlight_absorbed_by_an_opaque_piece_percent": 24, "daylight_through_a_10_nm_film_percent": 17, "width_of_hyperbolic_range_eV": 0.31, "absorption_of_a_small_sphere_in_water_um2_per_um3": {"400 to 700 nm": 8.6, "700 to 1350 nm": 1.8}, "mean_interband_ε2_from_800_to_2500_nm": 62}, "ground_state": {"method": "r²SCAN", "program": "dft", "energy_above_hull_meV_per_atom": 117, "magnetic_order": "none"}, "notes_on_the_results": {"notes": ["The free electrons' plasma energy is 5.98 eV (6.8 across c and 3.8 along c). The plasmon is given for light polarised across c, where the crystal conducts best. With the transitions between bands, the lowest plasmon lies at 11.92 eV, where that polarisation's ε₁ rises through zero and ε₂, with the free electrons' part, is 0.64.", "For light polarised across c, the ε₂ of the transitions between bands is already over 1 at 0.3 eV, the lowest energy that is looked at, so no onset is given. A clear window, in which it stays under 1 just above the plasmon, is looked for only where the plasmon lies under 5 eV.", "At 633 nm, by axis, ε is −23 + 13i across c and 17 + 36i along c. Depending on the polarisation, it reflects 82% across c and 59% along c, a contrast of 24 points by the unrounded values.", "The absorption of a small sphere of it in water has no strong, clear peak between 0.5 and 5 eV, but rises to 124 μm² per μm³ by 5 eV. The sphere's plasmon needs ε₁ near −3.5 and a small ε₂.", "From 1.09 eV to 1.40 eV the crystal is hyperbolic: ε₁ is negative for one polarisation and positive for another, and in both larger in size than ε₂. The loss matters least at 1.24 eV, where ε is −69 + 45i across c and 23 + 19i along c. Its lower end is set by the positive ε₁, and just beyond it ε is 16 + 16i along c. Its upper end is set by the positive ε₁, and just beyond it ε is 27 + 27i along c."]}, "run_times": {"this_property": ["r²SCAN single point with independent-particle optics (9 atoms, 384 k-points, 192-point k-mesh for the optics, 124 bands, k·p interpolation between the k-points): 59 s on 4 vCPUs (AMD EPYC)."]}}